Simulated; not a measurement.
{"formula": "Li2ThAs2", "space_group": "P-3m1", "property": "spin–orbit splittings at the band edges", "method": {"name": "r²SCAN with spin–orbit coupling", "program": "dft", "known_error": "In our tests on 11 semiconductors with no atom heavier than tellurium, r²SCAN's split-off energies were typically 5% under the measured ones (in Carrier and Wei, arXiv:cond-mat/0403409), while its gaps are usually too narrow, and its spin splittings have had only one test against measurement (Sakano et al., arXiv:1205.3005)."}, "notes": ["The bands, and so the gap, were made self-consistent with spin–orbit coupling, with no atom moved.", "The crystal has an inversion, which with time reversal keeps every level twofold, so no band's spins are split.", "The remaining notes are on the crystal's structure and ground state.", "The gap in r²SCAN is typically 20 to 30% too narrow, by our tests.", "With spin–orbit coupling a gap in r²SCAN is usually too narrow, so it needn't be nearer the real one than the gap without."], "structure": {"cell": {"a": 4.306, "c": 6.973}, "sites": [["Li", "2d", "1/3", "2/3", 0.38], ["Th", "1a", 0, 0, 0], ["As", "2d", "1/3", "2/3", 0.762]], "relaxed_in": "r²SCAN", "starting_structure": "a calculated one from the Open Quantum Materials Database"}, "values": {"r²SCAN_gap_without_the_coupling_eV": 1.41, "r²SCAN_gap_with_the_coupling_eV": 1.31, "valence_top_at": "Γ", "conduction_bottom_at": "L", "valence_spin_splitting_meV": 0, "valence_spin_splitting_coefficient_α_eV_Å": 0, "conduction_spin_splitting_meV": 0, "conduction_spin_splitting_coefficient_α_eV_Å": 0}, "ground_state": {"method": "r²SCAN", "program": "dft", "energy_above_hull_meV_per_atom": 0, "magnetic_order": "none"}, "notes_on_the_results": {"notes": ["Without the coupling, the valence edge at Γ has three levels within 219 meV. With it, the second pair of levels there lies 141 meV lower than the first, and the third 376 meV lower. The closest fit to one threefold level has a split-off energy of 240 meV. That doesn't count as a value, since the fit misses one of the levels by 25 meV.", "Without the coupling, the conduction edge isn't a threefold level that lies clear of the other bands, so it gets no split-off energy."]}, "run_times": {"this_property": ["r²SCAN+SOC single point with band energies (5 atoms, 108 k-points, with a search for the band edges over many further k-points): 3 s on 16 vCPUs (AMD EPYC)."]}}